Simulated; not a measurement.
{"formula": "Ba8InAl2", "space_group": "Immm", "property": "orbital make-up of the electronic states", "method": {"name": "r²SCAN, with Löwdin's projections of the states", "program": "our DFT code", "known_error": "In our tests on 61 crystals, our DFT code and VASP agreed within 0.05 eV on a centre and 1 point on a share nine times in ten, but another choice of orbitals often changes a share by 10 to 60% of itself, and typically moves a centre by 0.1 eV, or by 0.3 for an early metal's d and 0.7 for a metal's p."}, "notes": ["Our DFT code projects the states on free atoms' orbitals, made orthogonal by Löwdin's method, and our own script averages over energy, so counts and shares are approximate.", "A shell's centre is the mean energy of the middle 80% of its filled states, over all its element's atoms, and its marks are the means around their 10% and 90% points. Its count includes its share of the bonds, so a formally empty shell has one too.", "Energies are from the Fermi level, and states are counted down to −17 eV. A shell may have gaps between its marks, so its centre is a mean and needn't be a level. Weight in a distant band can pull a mark far out, and the centre too.", "Densities of states are of both spins, and are converged to about 5%, except beside narrow peaks and in dips. Those at the Fermi level are averaged over about 0.1 eV, so beside a steep edge they take in its tail.", "The rest of the states lies in shells that aren't named, such as most elements' outer s, or in no orbital, as between the atoms. Most metals' empty p shells aren't projected on, so their neighbours' counts and shares take in part of that weight.", "The empty d shell of Ba is projected on for the shares, and not for the counts.", "The d shell of Ba is wide enough to take in part of the neighbours' states, so its weight at the Fermi level can be too high.", "These states are calculated without spin–orbit coupling, which would split Ba 5p and In 5p."], "caution": "The crystal's structure or ground state is in some doubt; see the notes after the results.", "values": {"filled_shells": {"Ba 5p": {"electrons_per_atom": 6.0, "centre_eV": -14.44, "lower_mark_eV": -15.0, "upper_mark_eV": -14.1}, "In 5s": {"electrons_per_atom": 1.6, "centre_eV": -4.74, "lower_mark_eV": -4.9, "upper_mark_eV": -4.0}, "In 5p": {"electrons_per_atom": 3.6, "centre_eV": -0.73, "lower_mark_eV": -2.1, "upper_mark_eV": -0.2}, "Al 3p": {"electrons_per_atom": 3.5, "centre_eV": -0.77, "lower_mark_eV": -2.3, "upper_mark_eV": -0.3}}, "states_at_the_fermi_level_per_eV_per_atom": 0.48, "mean_states_per_eV_per_atom_in_ranges_from_the_fermi_level": {"−1.5 to 0 eV": 1.05, "−0.3 to 0 eV": 0.87, "0 to 0.3 eV": 0.46, "0 to 1.5 eV": 1.16}, "shares_at_the_fermi_level_percent": {"Ba 5d": 56, "Al 3p": 17, "In 5p": 14, "the rest": 13}, "states_at_the_fermi_level_per_eV_per_atom_of_its_element": {"Ba 5d": 0.37, "In 5s": 0.011, "In 5p": 0.72, "Al 3p": 0.44}}, "structure": {"cell": {"a": 5.851, "b": 9.321, "c": 17.503}, "sites": [["Ba", "4g", 0, 0.3123, 0], ["Ba", "4i", 0, 0, 0.1471], ["Ba", "8l", 0, 0.2188, 0.3429], ["In", "2b", 0, 0.5, 0.5], ["Al", "4j", 0.5, 0, 0.3127]], "relaxed_in": "r²SCAN", "starting_structure": "a calculated one from the Alexandria database"}, "ground_state": {"method": "r²SCAN", "program": "our DFT code", "energy_above_hull_meV_per_atom": 66, "magnetic_order": "ferromagnetic", "kind_of_order_is_decided_in_this_method": false}, "notes_on_the_results": {"notes": ["Within 1.5 eV of the Fermi level the density of states, per eV and atom and averaged over about 0.1 eV, is highest (1.80) at +1.20 eV. Within 1.5 eV of the Fermi level it is lowest (0.40) at +0.10 eV.", "The remaining notes are on the crystal's structure and ground state.", "The magnetic order is undecided, since a rougher run with opposed spins, which are slight within the atomic spheres, ended near or below parallel spins and wasn't followed up. DFT often gives a metal weak moments that the real one lacks, so this one's may not be real."]}, "run_times": {"this_property": ["Our DFT code, r²SCAN single point with density of states, 2 runs (11 atoms, 7×7×7 k-mesh, 12×12×12 k-mesh for the density of states, spin-polarised): 2.5 to 2.7 min each on 16 vCPUs (AMD EPYC).", "Of these, the runs added for the analysis of the shells (methods run: r²SCAN) used 40 vCPU-minutes.", "Of these, the runs added for the analysis of the Fermi level (methods run: r²SCAN) used 43 vCPU-minutes.", "A calculation may also rest on runs that weren't added for it."]}}